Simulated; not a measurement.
{"step": "Ti(C6H6)2* → Ti(cyclo[CCHCHCHCHCH])(C6H6)* + H*", "abbreviations": {"C6H6": "benzene, C6H6"}, "face": "TiSi(210)", "about": "Part of a network of reactions for the thermal atomic layer deposition of TiSi on itself. The slab was cut from the crystal at rev-vdW-DF2's lattice (a = 6.520, b = 3.632, c = 4.994 Å), and is 8.2 Å thick, with its lowest 56% of atoms held and Si outermost. In rev-vdW-DF2 it had the lowest surface energy of 38 endings of 9 low-index faces that aren't polar, each in its smallest cell, at chemical potentials midway between those of the film's equilibria with its two neighbouring solids. In rev-vdW-DF2's tests of this slab with Cl, CO and an adatom, a finer k-mesh than the energies' moved an energy of adsorption by up to 0.005 eV (0.3%), a wider cell (where the site was the same) by 0.006 eV (0.4%), and more held layers by 0.03 eV (1.6%), where the percentages are of those energies' mean size.", "method": "Plane-wave PAW DFT in our DFT code. rev-vdW-DF2 made the structures and vibrations, from starts that learned potentials proposed, and r²SCAN+rVV10, optB88-vdW and RPBE are single points on those structures. optB88-vdW is close kin to rev-vdW-DF2, so their agreement shows little, and RPBE has no dispersion, so it binds large fragments too weakly. A star marks what is adsorbed. Each fragment is alone in its cell on a clean face, where a film that grows is crowded and rough. Energies are electronic, with no zero-point energy unless they say so. The slab is Ti64Si64, with its lowest 72 atoms held, in a cell of 1.95 nm² by 27.5 Å, with a dipole correction. Its k-mesh is 2×2 shifted for structures and 2×2 shifted for energies, which are extrapolated from a Gaussian smearing of 0.2 eV. Each energy had a search for lower electronic states. rev-vdW-DF2's also tested for a magnet, and the other methods have spin only where it found one. Wavenumbers are with the slab held still, so by the reduced mass the stretch of a bond to one of its atoms is too low, by up to about half where that atom is much the lighter. Reactants and products are each at their lowest found, and apart, from runs that aren't among those timed here. For a metal complex that any cycle doses, a whole silane, H2, O2, O3 and N2O, that is only among the forms in which it lands from the gas. Free molecules and solids were relaxed in rev-vdW-DF2 too, in cells and meshes of their own, and each method has one cutoff for them and the slab. Atoms count as bonded within 1.22 times the sum of their covalent radii plus 0.1 Å, and hollows of different stacking aren't told apart.", "search": "The learned potential PET-MAD began 18 scans and 40 guesses with the bonds half made, and refined the lowest, which it also tried at 24 other places. Another learned potential climbed from 32 copies of the lowest tops. DFT tried 4 of the lowest paths, and a lower one may exist. Moves between sites and conformers are taken to be faster than the step. One calculator jumped between all these structures, which is the likely cause of any warning on its trajectory's energy.", "known_errors": ["Against 15 barriers of small molecules on Ru, Rh, Ir and NiAl, derived from measurements (three are those of functionals that match molecular beams, one of them RPBE), the mean absolute error was 0.41 eV (46% of the mean size) in rev-vdW-DF2, 0.50 (55%) in r²SCAN+rVV10, 0.35 (39%) in optB88-vdW and 0.16 (18%) in RPBE. On average rev-vdW-DF2 put the 7 from the gas 0.56 eV (77%) too low, the 5 splittings on the surface 0.29 eV (31%) too low and the 3 recombinations 0.28 eV (22%) too high. In rev-vdW-DF2, 29 differences between them of over 0.2 eV (0.87 on average) were 58% off, and 86% had the right sign. So rev-vdW-DF2 missed our pass mark (0.2 eV and 25%, with differences under 50% off and 85% right in sign). RPBE met it. Trends between faces are barely tested. No measured case had a halogen, a precursor or a large ligand, or was on Mo or a silicide.", "In all 26 whole reactions that were checked against tabulated enthalpies (of metal halides, carbonyls and RuO₄), all four methods put the way from the gaseous precursor to the film too far uphill, by a mean 1.6 to 1.9 eV a molecule (47% to 57% of the mean size). Their spread doesn't show this error, and how it's shared among the steps is unknown.", "A random 162 steps were searched again on PET-MAD alone, about three times as hard and from another seed. In rev-vdW-DF2 its top was over 0.1 eV lower (about 14% of a typical barrier) in 24, and that much higher in 11. Only 10 of the lower ones were converged saddles that lead to the products, and those were at most 0.5 eV lower.", "As a test of the program alone, VASP made r²SCAN+rVV10 single points on the same structures for 1099 steps of smaller fragments without spin. Its barriers differed from our DFT code's by a mean 0.004 eV (0.6% of their mean size), and by at most 0.03."], "outcome": "The top is a saddle that was converged on DFT's forces, with a negative curvature along its mode. DFT relaxations from its two sides gave the structures before and after it. Those could stop at 0.05 eV/Å, so either may be a shelf and no true minimum.", "top_above_the_reactants_eV": {"rev-vdW-DF2": 0.26, "r²SCAN+rVV10": 0.38, "optB88-vdW": 0.39, "RPBE": 1.09, "range": "0.83 eV, 157% of their mean size (0.13 eV without RPBE)"}, "top_above_the_free_molecule_eV": {"rev-vdW-DF2": -0.77, "r²SCAN+rVV10": -0.72, "optB88-vdW": -0.72, "RPBE": 1.19, "range": "1.96 eV, 231% of their mean size (0.05 eV without RPBE)", "signs": "differ, but only by RPBE's"}, "reaction_energy_eV": {"rev-vdW-DF2": -0.67, "r²SCAN+rVV10": -0.58, "optB88-vdW": -0.49, "RPBE": 0.49, "range": "1.16 eV, 208% of their mean size (0.18 eV without RPBE)", "signs": "differ, but only by RPBE's"}, "rates": {"about": "By transition-state theory, at kT/h over the highest in free energy of the top and the two sides, with no tunnelling, diffusion or count of equivalent paths. Where two fragments meet, a constant is per site, and is to be multiplied by both coverages. The adsorbate's atoms vibrate harmonically on a rigid slab, with imaginary modes and those under 50 cm⁻¹ raised to that, which understates the entropy of what is loosely bound.", "°C": [200, 300, 400], "forward": {"rev-vdW-DF2_zero_point_change_to_the_top_eV": -0.15, "rev-vdW-DF2_prefactor_over_the_top_at_300_°C_per_s": "1.9e+11", "log10_rate_constant_per_s": {"rev-vdW-DF2": [10.1, 10.3, 10.4], "r²SCAN+rVV10": [8.8, 9.3, 9.6], "optB88-vdW": [8.6, 9.1, 9.4], "RPBE": [1.2, 3.0, 4.2], "range": [8.9, 7.3, 6.2], "range_without_RPBE": [1.5, 1.2, 1.0]}}, "backward": {"rev-vdW-DF2_zero_point_change_to_the_top_eV": -0.02, "rev-vdW-DF2_prefactor_over_the_top_at_300_°C_per_s": "2.5e+13", "log10_rate_constant_per_s": {"rev-vdW-DF2": [3.6, 5.4, 6.6], "r²SCAN+rVV10": [3.3, 5.1, 6.4], "optB88-vdW": [4.2, 5.8, 7.0], "RPBE": [7.1, 8.3, 9.1], "range": [3.8, 3.2, 2.7], "range_without_RPBE": [0.9, 0.7, 0.6]}}, "from_the_gas": {"about": "Of an ideal gas that is trapped at every collision, and then either leaves or takes this step, on 15 sites a nm².", "collisions_per_site_and_s_at_10_Pa": [5700.0, 5100.0, 4700.0], "log10_chance_per_collision": {"rev-vdW-DF2": [0.0, 0.0, 0.0], "r²SCAN+rVV10": [0.0, 0.0, -0.1], "optB88-vdW": [0.0, 0.0, -0.1], "RPBE": [-17.1, -15.0, -13.5], "range": [17.1, 15.0, 13.5], "range_without_RPBE": [0.0, 0.0, 0.1]}}}, "in_rev-vdW-DF2": {"apart": {"Ti(C6H6)2*": "C to 1 Ti", "Ti(cyclo[CCHCHCHCHCH])(C6H6)*": "Ti to 2 Si and 3 Ti; C to 1 Ti (×5); C to 1 Si and 1 Ti; C to 2 Ti", "H*": "H to 1 Si and 2 Ti"}, "along_the_path": {"before": {"eV_against_the_top_on_the_structures_mesh": -0.08, "parting_C14–H15_Å": 1.19, "bonded": "Ti to 1 Si and 1 Ti; C to 2 Ti; H to 1 Ti (×2); C to 1 Ti"}, "top": {"eV_against_the_top_on_the_structures_mesh": 0.0, "parting_C14–H15_Å": 1.46, "bonded": "Ti to 1 Si and 1 Ti; C to 2 Ti; H to 1 Ti (×2); C to 1 Ti"}, "after": {"eV_against_the_top_on_the_structures_mesh": -0.44, "parting_C14–H15_Å": 2.47, "bonded": "Ti to 1 Si and 1 Ti; C to 1 Si and 2 Ti; H to 1 Si and 2 Ti; C to 1 Ti; H to 1 Ti"}}, "at_the_top": {"bonds_to_the_slab_Å": {"Ti1–Si(s)": [2.78], "Ti1–Ti(s)": [3.21], "C14–Ti(s)": [2.23, 2.52], "H15–Ti(s)": [1.85], "C16–Ti(s)": [2.31], "H17–Ti(s)": [2.05]}, "own_bonds_Å": {"Ti1–C2": 2.39, "Ti1–C4": 2.4, "C2–C4": 1.42, "Ti1–C6": 2.37, "C4–C6": 1.4, "Ti1–C8": 2.35, "C6–C8": 1.42, "Ti1–C10": 2.33, "C8–C10": 1.42, "Ti1–C12": 2.38, "C2–C12": 1.41, "C10–C12": 1.41, "Ti1–C14": 2.48, "Ti1–C16": 2.27, "C14–C16": 1.44, "Ti1–C18": 2.26, "C16–C18": 1.43, "Ti1–C20": 2.34, "C18–C20": 1.41, "Ti1–C22": 2.32, "C20–C22": 1.41, "Ti1–C24": 2.27, "C14–C24": 1.47, "C22–C24": 1.41}, "bader_charge_e": -0.41, "bader_charges_e": {"Ti1": 1.37, "C2": -0.15, "C4": -0.11, "C6": -0.11, "C8": -0.11, "C10": -0.11, "C12": -0.11, "C14": -0.43, "C16": -0.36, "C18": -0.13, "C20": -0.1, "C22": -0.12, "C24": -0.18}, "work_function_eV": {"clean": 4.58, "with_it": 3.58}, "d_band_centre_of_the_bonded_atoms_when_clean_eV": 1.04, "largest_move_of_a_slab_atom_Å": 0.29, "wavenumbers_cm-1": "882i 45 60 66 82 94 141 162 181 218 245 283 290 358 373 386 390 407 421 477 581 588 594 607 620 623 697 736 750 780 810 819 837 849 879 900 903 907 936 964 981 984 996 1004 1014 1036 1091 1113 1121 1132 1154 1220 1300 1305 1362 1372 1377 1388 1418 1423 1443 1455 1475 1490 2636 2929 3078 3079 3084 3095 3099 3106 3110 3114 3128", "structure_Å": "Ti1 0.00 0.00 2.62; C2 -1.29 1.99 2.33; H3 -1.63 2.52 1.43; C4 -0.07 2.37 2.94; H5 0.55 3.15 2.48; C6 0.31 1.79 4.16; H7 1.23 2.08 4.65; C8 -0.54 0.82 4.75; H9 -0.26 0.38 5.71; C10 -1.74 0.40 4.11; H11 -2.38 -0.35 4.58; C12 -2.13 1.01 2.90; H13 -3.06 0.73 2.40; C14 1.24 -1.68 1.28; H15 1.99 -2.81 0.73; C16 -0.02 -2.13 1.83; H17 -0.67 -2.81 1.22; C18 -0.30 -2.15 3.23; H19 -1.24 -2.60 3.57; C20 0.67 -1.66 4.12; H21 0.50 -1.71 5.20; C22 1.82 -1.02 3.62; H23 2.53 -0.55 4.32; C24 2.05 -0.91 2.24; H25 2.94 -0.39 1.89; Ti(s) -0.76 -1.33 -0.21; Si(s) 0.75 0.73 0.04; Ti(s) 2.19 -1.71 -0.74"}}, "notes": ["Ti(C6H6)2* is taken as it lands from the gas, with no full bond from its Ti to the slab. A form with one may be much lower, and may be the one in which it lands on another face.", "Whatever has over nine atoms other than H is in a wider cell than the rest. Each energy is taken against its own cell's clean slab."], "doubts": ["Some of these results are doubtful; see the notes after them."], "notes_on_the_results": {"doubts": ["Ti(cyclo[CCHCHCHCHCH])(C6H6)* has a ring that lies on the slab, and holds its Ti by only one carbon, so it's well on the way to splitting."]}, "run_times": ["a search for a fragment's poses with the learned potential PET-MAD (153 atoms): 1,393 s on 16 vCPUs (AMD EPYC).", "a search for a step's saddles with the learned potential PET-MAD (153 atoms): 998 s on 16 vCPUs (Intel Xeon).", "rev-vdW-DF2 search for a saddle and its ends in our DFT code, with the learned potential PET-MAD choosing the steps, 2 runs (153 atoms): 1,034 to 4,248 s each on 16 vCPUs (Intel Xeon).", "rev-vdW-DF2 relaxation of a slab in our DFT code (128 atoms): 98 s on 16 vCPUs (AMD EPYC).", "rev-vdW-DF2 single point on a slab in our DFT code, with a search for lower electronic states, 3 runs (128 to 153 atoms): 168 to 1,717 s each on 16 vCPUs (AMD EPYC, Intel Xeon).", "r²SCAN+rVV10 single point on a slab in our DFT code, with a search for lower electronic states, 2 runs (128 to 153 atoms): 363 to 454 s each on 16 vCPUs (Intel Xeon).", "optB88-vdW single point on a slab in our DFT code, with a search for lower electronic states, 2 runs (128 to 153 atoms): 100 to 154 s each on 16 vCPUs (AMD EPYC, Intel Xeon).", "RPBE single point on a slab in our DFT code, with a search for lower electronic states, 2 runs (128 to 153 atoms): 49 to 69 s each on 16 vCPUs (AMD EPYC).", "searches for saddles and their ends with a learned potential, and not DFT (153 atoms): 20 s on one shared H100.", "rev-vdW-DF2 force constants of an adsorbate by finite differences in our DFT code, 5 runs (153 atoms): 1,079 to 1,457 s each on 16 vCPUs (AMD EPYC, Intel Xeon)."]}